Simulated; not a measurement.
{"formula": "PbZnO3", "space_group": "R3c", "property": "elastic stiffness", "method": {"name": "r²SCAN, from the stresses under strains of about 1% with the atoms relaxed, at 0 K", "program": "dft", "known_error": "In our tests of r²SCAN on semiconductors and insulators without moments, the bulk modulus was typically 6% from the measured one (167 crystals), and the shear modulus 4%, mostly too high (57)."}, "notes": ["The constants are the independent ones, in Voigt's notation, with x along a and y in the plane of a and b.", "The first three moduli are a polycrystal's, as Hill's means of Reuss's and Voigt's bounds, and they give the sound speeds and the Debye temperature. The hydrostatic bulk modulus is a single crystal's, in the limit of zero pressure. The minimum conductivity is Cahill's estimate of what vibrations alone would carry in the same solid fully disordered, at high temperature, and isn't the crystal's.", "An elastically stable crystal can still have unstable vibrations.", "The values leave out spin–orbit coupling.", "The remaining notes are on the crystal's structure and ground state.", "The gap of an oxide of Zn, Cd, In or tetravalent Sn in r²SCAN is often half the real one."], "structure": {"cell": {"a": 5.429, "c": 14.352}, "sites": [["Pb", "6a", 0, 0, 0], ["Zn", "6a", 0, 0, 0.218], ["O", "18b", 0.042, 0.3595, 0.2749]], "relaxed_in": "r²SCAN", "starting_structure": "a calculated one from the Materials Project"}, "values": {"bulk_modulus_GPa": 149, "shear_modulus_GPa": 57.6, "young_modulus_GPa": 153, "poisson_ratio": 0.33, "elastically_stable": true, "elastic_constants_GPa": {"C11": 259, "C12": 135, "C13": 98.0, "C33": 192, "C44": 51.4, "C14": 4.0}, "density_g_per_cm3": 8.72, "hydrostatic_bulk_modulus_GPa": 146, "bulk_modulus_bounds_GPa": [146, 153], "shear_modulus_bounds_GPa": [56.9, 58.2], "universal_anisotropy_index": 0.15, "bulk_over_shear_modulus": 2.59, "young_moduli_along_x_y_z_GPa": [174, 174, 143], "linear_compressibilities_along_x_y_z_per_TPa": [1.66, 1.66, 3.52], "longitudinal_sound_speed_km_per_s": 5.09, "transverse_sound_speed_km_per_s": 2.57, "mean_sound_speed_km_per_s": 2.88, "debye_temperature_K": 373, "minimum_lattice_thermal_conductivity_W_per_m_K": 1.1}, "ground_state": {"method": "r²SCAN", "program": "dft", "energy_above_hull_meV_per_atom": 12, "magnetic_order": "none"}, "run_times": {"this_property": ["r²SCAN relaxation in a fixed cell for the elastic constants, 2 runs (10 atoms, 13×13×13 k-mesh): 31 s (5 steps) and 42 s (6 steps) on one H100 GPU.", "r²SCAN relaxation in a fixed cell for the elastic constants, 2 runs (10 atoms, 13×13×13 k-mesh): 2.1 min (6 steps) and 3.6 min (5 steps) on 16 vCPUs.", "Together these used 91 vCPU-minutes and 72 s of an H100."]}}